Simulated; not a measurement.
{"formula": "Y4PtSe3", "space_group": "Cmmm", "property": "plasma frequency and Fermi velocity", "method": {"name": "r²SCAN", "program": "The DFT code and BoltzTraP2 26.3.1", "known_error": "In our tests on 28 metals, its plasma frequencies missed the measured ones by 13% in the median and were mostly too high, most of all in the magnets Fe and FeSn, at 1.7 and 2.6 times the measured."}, "notes": ["BoltzTraP2 interpolated the bands from 468 irreducible k-points. The sums over the Fermi surface are at 300 K, without spin–orbit coupling. The plasma frequency is Drude's, unscreened. All electrons are taken to have one mean free path λ, which isn't calculated. Correlations that make electrons heavier are left out."], "structure": {"cell": {"a": 8.316, "b": 11.694, "c": 4.024}, "sites": [["Y", "4g", 0.2689, 0, 0], ["Y", "4j", 0, 0.2559, 0.5], ["Pt", "2c", 0.5, 0, 0.5], ["Se", "2d", 0, 0, 0.5], ["Se", "4e", 0.25, 0.25, 0]], "relaxed_in": "r²SCAN", "starting_structure": "a calculated one from the Alexandria database"}, "values": {"plasma_frequency_eV": 2.65, "rms_fermi_velocity_1e5_m_per_s": 3.63, "resistivity_times_mean_free_path_1e-16_ohm_m2": 27.4, "lowest_plasma_frequency_eV": 2.41, "highest_plasma_frequency_eV": 3.05, "resistivity_times_mean_free_path_along_best_axis_1e-16_ohm_m2": 21.2, "resistivity_times_mean_free_path_along_worst_axis_1e-16_ohm_m2": 32.9}, "ground_state": {"method": "r²SCAN", "program": "dft", "energy_above_hull_meV_per_atom": 29, "magnetic_order": "none"}, "notes_on_the_results": {"notes": ["The plasma frequency is 3.05 eV along a, 2.44 along c and 2.41 along b, with a root mean square of 2.65. On their own k-mesh, these sums have 0.50 states per eV and atom at the Fermi level.", "The resistivity times λ is 21.2 × 10⁻¹⁶ Ω m² along a, 31.4 along c and 32.9 along b, with a harmonic mean of 27.4."]}, "run_times": {"this_property": ["r²SCAN single point with band energies (8 atoms, 240 k-points, bands at 74 k-points): 19 s on 4 vCPUs (AMD EPYC).", "r²SCAN single point with band energies, 4 runs (8 atoms, 240 k-points): from 10 s (bands at 185 k-points) to 15 s (bands at 468 k-points) on 16 vCPUs, summing to 51 s.", "BoltzTraP2, band interpolation and Boltzmann transport, 3 runs (8 atoms, 4 bands): from 4 s (74 irreducible k-points) to 5 s (468 irreducible k-points) on 4 vCPUs (AMD EPYC), summing to 14 s.", "Together these used 16 vCPU-minutes."]}}